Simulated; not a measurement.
{"formula": "MnSn2(BO3)2", "space_group": "C2/m", "property": "effective masses", "method": {"name": "r²SCAN+U+rVV10 without spin–orbit coupling or phonons, as the bare bands' conductivity masses, averaged over each edge's carriers at 300 K", "program": "The DFT code and BoltzTraP2 26.3.1"}, "notes": ["The layers lie in the ab plane.", "A carrier's mass is the harmonic mean over directions.", "The distance to the next band is the least at one k-point, among the states within 0.1 eV of the edge.", "The masses are averaged over magnetic domains.", "The moments are held in their order, which a real crystal may have lost at 300 K. Another order, even of nearly the same energy, can halve or double a heavy mass.", "These masses can depend strongly on the U, and with the same U two codes differed by a quarter in one of our tests. Real carriers in such a crystal may hop as small polarons, which are left out.", "The remaining notes are on the crystal's structure and ground state.", "In our tests on oxides of divalent Mn or Ni, the gap in r²SCAN with a U was mostly too narrow, by up to 1.8 eV.", "r²SCAN+U+rVV10 can choose the wrong magnetic order, or give one to a crystal that really has none."], "caution": "Some of these results are doubtful; see the notes after them.", "values": {"electron_mass_mₑ": 0.48, "electron_masses_by_direction_mₑ": {"along b": 0.26, "at 8° from [101]": 0.66, "at 23° from [10−1]": 1.2}, "electron_mass_within_layers_mₑ": 0.38, "electron_density_of_states_mass_mₑ": 0.57, "effective_density_of_conduction_states_at_300_K_per_cm3": 1.1e+19, "distance_to_the_next_conduction_band_of_its_spin_eV": 1.5, "hole_mass_mₑ": 4.2, "hole_masses_by_direction_mₑ": {"along a": 2.4, "along b": 4.8, "normal to the ab plane": 10}, "hole_mass_within_layers_mₑ": 3.2, "hole_density_of_states_mass_mₑ": 5.8, "effective_density_of_valence_states_at_300_K_per_cm3": 3.5e+20, "distance_to_the_next_valence_band_of_its_spin_eV": 0.03}, "structure": {"cell": {"a": 8.235, "b": 5.677, "c": 6.223, "beta": 96.29}, "sites": [["Mn", "2a", 0, 0, 0], ["Sn", "4i", 0.2966, 0, 0.6755], ["B", "4i", 0.4001, 0, 0.156], ["O", "4i", 0.2617, 0, 0.0133], ["O", "8j", -0.0186, 0.2952, 0.2271]], "relaxed_in": "r²SCAN+U+rVV10 (U = 1.7 eV on Mn)", "starting_structure": "a calculated one from the Alexandria database"}, "ground_state": {"method": "r²SCAN+U+rVV10", "program": "dft", "energy_above_hull_meV_per_atom": 156, "magnetic_order": "antiferromagnetic"}, "notes_on_the_results": {"notes": ["HSE06 puts a band edge in another valley, so the masses may differ from these.", "The magnetic cell is twice as large as the crystal's primitive cell. That folds the bands, so the next band can be the same one, brought from another wavevector.", "The remaining notes are on the crystal's structure and ground state.", "The crystal's relaxation moved far from the starting structure."], "on_the_method": {"known_error": "We have no test on magnets or on bands as narrow as its holes', whose masses depend strongly on the functional and the U, and whose real carriers often hop as small polarons."}}, "run_times": {"this_property": ["r²SCAN+U+rVV10 single point with band energies, 6 runs (22 atoms, 144 k-points, spin-polarised): from 23 s (bands at 1 k-point) to 72 s (bands at 296 k-points) on 16 vCPUs (AMD EPYC), summing to 4.7 min.", "BoltzTraP2, band interpolation and Boltzmann transport (22 atoms, 8 bands, 616 irreducible k-points): 9 s on 4 vCPUs (Intel Xeon).", "Together these used 76 vCPU-minutes."]}}